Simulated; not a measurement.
{"formula": "RhCu4Zn", "space_group": "C2/m", "property": "orbital make-up of the electronic states", "method": {"name": "r²SCAN, with Löwdin's projections of the states", "program": "our DFT code", "known_error": "In our tests on 61 crystals, our DFT code and VASP agreed within 0.05 eV on a centre and 1 point on a share nine times in ten, but another choice of orbitals often changes a share by 10 to 60% of itself, and typically moves a centre by 0.1 eV, or by 0.3 for an early metal's d and 0.7 for a metal's p."}, "notes": ["Our DFT code projects the states on free atoms' orbitals, made orthogonal by Löwdin's method, and our own script averages over energy, so counts and shares are approximate.", "A shell's centre is the mean energy of the middle 80% of its filled states, over all its element's atoms, and its marks are the means around their 10% and 90% points. Its count includes its share of the bonds, so a formally empty shell has one too.", "In our tests against measurement (in arXiv:1505.05245 and arXiv:2007.11150), r²SCAN put the d states of Zn and Cd 1.6 to 3.2 eV too high.", "Energies are from the Fermi level, and states are counted down to −12 eV, or −17 for Zn 3d. A shell may have gaps between its marks, so its centre is a mean and needn't be a level. Weight in a distant band can pull a mark far out, and the centre too.", "Densities of states are of both spins, and are converged to about 5%, except beside narrow peaks and in dips. Those at the Fermi level are averaged over about 0.1 eV, so beside a steep edge they take in its tail."], "caution": "Some of these results are doubtful; see the notes after them.", "values": {"filled_shells": {"Rh 4d": {"electrons_per_atom": 8.7, "centre_eV": -2.3, "lower_mark_eV": -4.8, "upper_mark_eV": -0.6}, "Cu 3d": {"electrons_per_atom": 9.8, "centre_eV": -2.95, "lower_mark_eV": -4.4, "upper_mark_eV": -1.6}, "Zn 3d": {"electrons_per_atom": 10.0, "centre_eV": -7.49, "lower_mark_eV": -7.6, "upper_mark_eV": -6.8}}, "states_at_the_fermi_level_per_eV_per_atom": 0.36, "mean_states_per_eV_per_atom_in_ranges_from_the_fermi_level": {"−1.5 to 0 eV": 0.86, "−0.3 to 0 eV": 0.36, "0 to 0.3 eV": 0.33, "0 to 1.5 eV": 0.3}, "shares_at_the_fermi_level_percent": {"Rh 4d": 34, "Cu 3d": 23, "the rest": 42}, "states_at_the_fermi_level_per_eV_per_atom_of_its_element": {"Rh 4d": 0.74, "Cu 3d": 0.13, "Zn 3d": 0.007}}, "structure": {"cell": {"a": 7.994, "b": 3.741, "c": 5.103, "beta": 106.67}, "sites": [["Rh", "2a", 0, 0, 0], ["Cu", "4i", 0.3295, 0, 0.666], ["Cu", "4i", 0.3333, 0, 0.1694], ["Zn", "2c", 0, 0, 0.5]], "relaxed_in": "r²SCAN", "starting_structure": "a calculated one from the Alexandria database"}, "ground_state": {"method": "r²SCAN", "program": "our DFT code", "energy_above_hull_meV_per_atom": 55, "magnetic_order": "none"}, "notes_on_the_results": {"notes": ["Within 1.5 eV of the Fermi level the density of states, per eV and atom and averaged over about 0.1 eV, is highest (1.61) at −1.10 eV. It stays above half of that from −1.38 to −0.63 eV. Within 1.5 eV of the Fermi level it is lowest (0.26) at +0.65 eV.", "The rest of the states lies in shells that aren't named, such as most elements' outer s, or in no orbital, as between the atoms. At the Fermi level it is so large that the named shells are a poor description. Most metals' empty p shells aren't projected on, so their neighbours' counts and shares take in part of that weight."]}, "run_times": {"this_property": ["Our DFT code, r²SCAN single point with density of states (6 atoms, 847 k-points, 5,600-point k-mesh for the density of states): 31 s on 16 vCPUs (AMD EPYC)."]}}